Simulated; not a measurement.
{"material": "Nb(110) on HfO₂(100) (polar orthorhombic hafnia structure)", "family": "metal films on oxides and halides", "design": {"metal": "Nb(110)", "substrate": "o-HfO2(100)"}, "interface": "Nb(110) on HfO₂(100) (polar orthorhombic hafnia structure)", "metal_structure": "bcc", "model": "A clean film on a clean face, at 0 K. It is strained to a common cell with at least six of its atoms to a layer, and never to a smaller one or a multiple of that, even where the two lattices match, so it usually meets the face at many different sites. The work of adhesion is the work to part them, or twice the metal's surface energy if that is less. The contact angle follows from it by the Young–Dupré equation.", "method": "r²SCAN+rVV10 with PAW at 450 eV, in the DFT code. The learned potential PET-MAD searched for the face's reconstruction and the film's placing, and DFT relaxed the lowest that it found, with the ceramic's lower half held and the film's outer layers rigid. There is no dipole correction. Each material's crystal and surface energy, and an insulator's band edges, were calculated once beforehand, and aren't among this design's timed runs.", "check_against_measurements": {"summary": "The work of adhesion was compared with published wetting, mostly read at second hand (Harding 1970, Ogino 1973, Li 1992, Gladkikh 2015, and others). Nearly all is of liquid drops, whose works were divided by 0.78, the median ratio of the liquids' measured tensions to the calculated surface energies. On 46 pairs, changes were 0.73 J/m² off, against 0.84 for predicting none, but changes of substrate alone were no better than predicting none, and Fe, Co and Ni on silica came out about 1 J/m² too low. So the least change is supported only for a change of metal. A single contact angle, fitted to all pairs, does better, at 0.60. Pairs that reacted in the laboratory were left out, though some are allowed here, such as Ti on MgO. The angle was not scored, and the height and the barrier are unchecked. Three pairs that were found later, on Y₂O₃ and BaTiO₃, were missed by 0.4 to 0.6 J/m², and leave those figures nearly as they are. Only 16 of the listed crystals were compared, so the rest are unchecked, as are films of Sb, Bi and compounds.", "properties": {"work of adhesion": {"bar": "missed, with an error in a change of 0.73 J/m² where at most 0.45 was allowed, and 73% of signs right where 80% were needed", "least_change_taken_as_resolved": "0.8 J/m²"}}, "failed": {"a work of adhesion's change between two substrates": "an error in a change of 0.68 J/m², against a bar of 0.45 and 0.60 for predicting no change"}}, "work_of_adhesion_J_per_m2": 2.34, "work_to_part_J_per_m2": 2.34, "work_to_part_before_sides_relax_J_per_m2": 3.49, "work_to_part_by_PET_MAD_J_per_m2": 1.97, "given_back_as_sides_relax_J_per_m2": {"film": 0.26, "ceramic": 0.9}, "contact_angle_degrees": 93, "metal_surface_energy_J_per_m2": 2.48, "ceramic_surface_energy_mean_of_both_faces_J_per_m2": 1.98, "first_layer_above_highest_ceramic_atom_angstrom": 1.43, "first_layer_to_nearest_ceramic_atom": {"Nb–O": {"least_angstrom": 2.04, "mean_angstrom": 2.23, "film_atoms": 10, "film_atoms_near_the_least": 9, "near_means_within_angstrom": 0.35}, "Nb–Hf": {"least_angstrom": 2.89, "mean_angstrom": 3.1, "film_atoms": 10, "film_atoms_near_the_least": 9, "near_means_within_angstrom": 0.35}}, "in_the_top_angstrom_of_a_cell_of_the_bare_face": "2 O and 1 Hf", "area_angstrom2": 75.9, "film_principal_strains": [0.0549, -0.0626], "angle_as_laid_between_film_shortest_in_plane_bond_and_face_shortest_repeat_degrees": 0.0, "k_mesh": [4, 3, 1], "electron_barrier_with_HSE06_edges_eV": 1.73, "ceramic_HSE06_gap_on_its_mesh_eV": 6.14, "barrier_range_over_the_middle_atoms_eV": 0.34, "barrier_definition": "The bulk's HSE06 conduction edge, lined up on the electrostatic potential at the slab's middle atoms, less the slab's r²SCAN+rVV10 Fermi level. The range is the span of those atoms' line-ups. That span is between single sites of a thin, relaxed slab, and isn't the mean's error. In 173 test designs the innermost atoms alone moved the mean by at most about 0.25 eV.", "bulk_HSE06_and_r2SCAN_edges_seconds_on_16_CPUs": 103, "crystals": ["HfO₂ is indexed in Pca21, with a = 5.230 Å, b = 5.018 Å, c = 5.045 Å, as DFT relaxed it. It started from the Materials Project's entry mp-685097, which PET-MAD relaxed first."], "structure_relaxed_by_PET_MAD": {"cell_angstrom": [[5.018, 5.045, 0.0], [-10.036, 5.045, 0.0], [0.0, 0.0, 29.777]], "elements": ["O", "O", "O", "O", "O", "O", "Hf", "Hf", "Hf", "Hf", "Hf", "Hf", "O", "O", "O", "O", "O", "O", "O", "O", "O", "O", "O", "O", "Hf", "Hf", "Hf", "Hf", "Hf", "Hf", "O", "O", "O", "O", "O", "O", "O", "O", "O", "O", "O", "O", "Hf", "Hf", "Hf", "Hf", "Hf", "Hf", "O", "O", "O", "O", "O", "O", "O", "O", "O", "O", "O", "O", "Hf", "Hf", "Hf", "Hf", "Hf", "Hf", "O", "O", "O", "O", "O", "O", "Nb", "Nb", "Nb", "Nb", "Nb", "Nb", "Nb", "Nb", "Nb", "Nb", "Nb", "Nb", "Nb", "Nb", "Nb", "Nb", "Nb", "Nb", "Nb", "Nb", "Nb", "Nb", "Nb", "Nb", "Nb", "Nb", "Nb", "Nb", "Nb", "Nb", "Nb", "Nb", "Nb", "Nb", "Nb", "Nb", "Nb", "Nb", "Nb", "Nb"], "positions_angstrom": [[0.029, 6.309, 5.5], [-4.989, 6.309, 5.5], [0.029, 1.264, 5.5], [-7.564, 3.974, 5.725], [2.472, 3.974, 5.725], [-2.546, 3.974, 5.725], [-3.812, 7.586, 6.446], [1.206, 2.541, 6.446], [-3.812, 2.541, 6.446], [-6.225, 5.145, 6.627], [3.811, 5.145, 6.627], [-1.207, 5.145, 6.627], [-2.273, 6.712, 7.285], [-7.291, 6.712, 7.285], [-2.273, 1.667, 7.285], [-4.897, 8.863, 7.59], [0.121, 3.818, 7.59], [-4.897, 3.818, 7.59], [-4.887, 6.352, 8.073], [0.131, 1.307, 8.073], [0.131, 6.352, 8.073], [-7.247, 4.288, 8.456], [2.789, 4.288, 8.456], [-2.229, 4.288, 8.456], [-1.204, 7.609, 9.026], [-6.222, 7.609, 9.026], [-1.204, 2.564, 9.026], [-8.882, 5.08, 9.335], [1.154, 5.08, 9.335], [-3.864, 5.08, 9.335], [-2.871, 6.874, 9.875], [-7.889, 6.874, 9.875], [-2.871, 1.83, 9.875], [-5.222, 3.781, 10.414], [-5.222, 8.826, 10.414], [-0.204, 3.781, 10.414], [-0.204, 6.303, 10.576], [-5.222, 6.303, 10.576], [-0.204, 1.258, 10.576], [-7.881, 4.334, 11.161], [2.142, 4.33, 11.128], [-2.853, 4.345, 11.139], [-3.843, 7.575, 11.619], [1.155, 2.532, 11.6], [-3.881, 2.546, 11.594], [-6.185, 5.079, 11.947], [3.843, 5.042, 11.937], [-1.182, 5.086, 11.948], [-2.154, 6.858, 12.56], [-7.212, 6.842, 12.487], [-2.25, 1.779, 12.525], [-4.852, 8.826, 13.019], [0.103, 3.75, 12.998], [-4.832, 3.812, 12.974], [-4.868, 6.354, 13.26], [0.071, 1.227, 13.298], [0.234, 6.277, 13.325], [-7.092, 4.386, 13.866], [2.812, 4.317, 13.732], [-2.189, 4.321, 13.818], [-1.025, 7.663, 14.277], [-6.278, 7.612, 14.262], [-1.314, 2.525, 14.189], [-8.846, 5.016, 14.537], [1.093, 4.863, 14.585], [-3.781, 5.278, 14.588], [-2.752, 6.968, 15.098], [-8.037, 6.857, 14.914], [-2.518, 1.356, 15.505], [-4.642, 3.702, 15.635], [-5.228, 8.864, 15.72], [-0.041, 3.391, 15.628], [-6.169, 12.212, 17.252], [-5.251, 14.767, 17.333], [-8.298, 14.606, 17.462], [-11.174, 14.65, 17.078], [-4.157, 17.102, 17.006], [-7.29, 17.052, 17.093], [-10.257, 17.203, 17.201], [-13.215, 17.227, 16.917], [-9.08, 19.774, 17.431], [-2.024, 14.723, 17.098], [-5.197, 10.925, 19.575], [-4.144, 13.444, 19.543], [-7.194, 13.396, 19.615], [-10.254, 13.403, 19.532], [-3.195, 15.925, 19.523], [-6.219, 15.95, 19.652], [-9.246, 15.927, 19.596], [-12.193, 15.953, 19.545], [-8.172, 18.457, 19.603], [-11.228, 18.465, 19.531], [-6.199, 12.162, 21.947], [-5.196, 14.684, 21.947], [-8.206, 14.684, 21.947], [-11.217, 14.684, 21.947], [-4.192, 17.207, 21.947], [-7.203, 17.207, 21.947], [-10.214, 17.207, 21.947], [-13.224, 17.207, 21.947], [-9.21, 19.729, 21.947], [-2.185, 14.684, 21.947], [-5.196, 10.9, 24.277], [-4.192, 13.423, 24.277], [-7.203, 13.423, 24.277], [-10.214, 13.423, 24.277], [-3.189, 15.945, 24.277], [-6.199, 15.945, 24.277], [-9.21, 15.945, 24.277], [-12.221, 15.945, 24.277], [-8.206, 18.468, 24.277], [-11.217, 18.468, 24.277]]}, "structure_relaxed_by_DFT": {"cell_angstrom": [[5.018, 5.045, 0.0], [-10.036, 5.045, 0.0], [0.0, 0.0, 29.777]], "elements": ["O", "O", "O", "O", "O", "O", "Hf", "Hf", "Hf", "Hf", "Hf", "Hf", "O", "O", "O", "O", "O", "O", "O", "O", "O", "O", "O", "O", "Hf", "Hf", "Hf", "Hf", "Hf", "Hf", "O", "O", "O", "O", "O", "O", "O", "O", "O", "O", "O", "O", "Hf", "Hf", "Hf", "Hf", "Hf", "Hf", "O", "O", "O", "O", "O", "O", "O", "O", "O", "O", "O", "O", "Hf", "Hf", "Hf", "Hf", "Hf", "Hf", "O", "O", "O", "O", "O", "O", "Nb", "Nb", "Nb", "Nb", "Nb", "Nb", "Nb", "Nb", "Nb", "Nb", "Nb", "Nb", "Nb", "Nb", "Nb", "Nb", "Nb", "Nb", "Nb", "Nb", "Nb", "Nb", "Nb", "Nb", "Nb", "Nb", "Nb", "Nb", "Nb", "Nb", "Nb", "Nb", "Nb", "Nb", "Nb", "Nb", "Nb", "Nb", "Nb", "Nb"], "positions_angstrom": [[0.029, 6.309, 5.5], [-4.989, 6.309, 5.5], [0.029, 1.264, 5.5], [-7.564, 3.974, 5.725], [2.472, 3.974, 5.725], [-2.546, 3.974, 5.725], [-3.812, 7.586, 6.446], [1.206, 2.541, 6.446], [-3.812, 2.541, 6.446], [-6.225, 5.145, 6.627], [3.811, 5.145, 6.627], [-1.207, 5.145, 6.627], [-2.273, 6.712, 7.285], [-7.291, 6.712, 7.285], [-2.273, 1.667, 7.285], [-4.897, 8.863, 7.59], [0.121, 3.818, 7.59], [-4.897, 3.818, 7.59], [-4.887, 6.352, 8.073], [0.131, 1.307, 8.073], [0.131, 6.352, 8.073], [-7.247, 4.288, 8.456], [2.789, 4.288, 8.456], [-2.229, 4.288, 8.456], [-1.204, 7.609, 9.026], [-6.222, 7.609, 9.026], [-1.204, 2.564, 9.026], [-8.882, 5.08, 9.335], [1.154, 5.08, 9.335], [-3.864, 5.08, 9.335], [-2.871, 6.874, 9.875], [-7.889, 6.874, 9.875], [-2.871, 1.83, 9.875], [-5.222, 3.781, 10.414], [-5.222, 8.826, 10.414], [-0.204, 3.781, 10.414], [-0.204, 6.303, 10.576], [-5.222, 6.303, 10.576], [-0.204, 1.258, 10.576], [-7.885, 4.349, 11.127], [2.135, 4.348, 11.107], [-2.856, 4.357, 11.11], [-3.85, 7.574, 11.645], [1.148, 2.532, 11.636], [-3.89, 2.543, 11.629], [-6.194, 5.084, 11.968], [3.836, 5.051, 11.966], [-1.191, 5.091, 11.972], [-2.15, 6.873, 12.52], [-7.202, 6.86, 12.442], [-2.242, 1.804, 12.511], [-4.833, 8.843, 12.995], [0.124, 3.775, 12.982], [-4.799, 3.839, 12.971], [-4.869, 6.373, 13.234], [0.069, 1.247, 13.286], [0.232, 6.308, 13.308], [-7.074, 4.401, 13.815], [2.836, 4.345, 13.719], [-2.169, 4.342, 13.781], [-1.0, 7.696, 14.31], [-6.266, 7.626, 14.282], [-1.299, 2.551, 14.206], [-8.828, 5.012, 14.514], [1.121, 4.905, 14.582], [-3.763, 5.313, 14.568], [-2.776, 7.031, 15.028], [-8.013, 6.842, 14.845], [-2.54, 1.38, 15.469], [-4.618, 3.719, 15.637], [-5.228, 8.862, 15.705], [0.037, 3.338, 15.595], [-6.195, 12.193, 17.183], [-5.324, 14.737, 17.232], [-8.279, 14.614, 17.36], [-11.187, 14.674, 17.06], [-4.173, 17.111, 16.984], [-7.28, 17.046, 17.046], [-10.234, 17.194, 17.156], [-13.256, 17.242, 16.852], [-9.112, 19.794, 17.368], [-2.031, 14.688, 17.065], [-5.221, 10.925, 19.51], [-4.198, 13.44, 19.471], [-7.21, 13.414, 19.524], [-10.27, 13.41, 19.479], [-3.215, 15.91, 19.461], [-6.223, 15.955, 19.568], [-9.237, 15.938, 19.526], [-12.202, 15.933, 19.472], [-8.214, 18.453, 19.514], [-11.261, 18.472, 19.463], [-6.221, 12.166, 21.844], [-5.218, 14.689, 21.844], [-8.228, 14.689, 21.844], [-11.239, 14.689, 21.844], [-4.214, 17.211, 21.844], [-7.225, 17.211, 21.844], [-10.236, 17.211, 21.844], [-13.246, 17.211, 21.844], [-9.232, 19.734, 21.844], [-2.207, 14.689, 21.844], [-5.218, 10.905, 24.174], [-4.214, 13.428, 24.174], [-7.225, 13.428, 24.174], [-10.236, 13.428, 24.174], [-3.21, 15.95, 24.174], [-6.221, 15.95, 24.174], [-9.232, 15.95, 24.174], [-12.243, 15.95, 24.174], [-8.228, 18.472, 24.174], [-11.239, 18.472, 24.174]]}, "notes_on_the_results": {"warnings": ["The ceramic's top, from which the height is taken, is at its highest O, and 0.22 Å above the bare face's. Of the atoms in its outer 1 Å, 4 of 6 O have risen by 0.11 to 0.22 Å and 2 of 6 O have sunk by 0.23 to 0.41 Å. The rest have kept their heights within 0.1 Å."]}, "run_times": ["search of a film's placings with PET-MAD (112 atoms): 93 s on 16 vCPUs (AMD EPYC).", "r²SCAN+rVV10 relaxation of a slab, 5 runs (40 to 112 atoms): 43 to 931 s each on 16 vCPUs (AMD EPYC).", "r²SCAN+rVV10 levels of a slab (112 atoms): 120 s on 16 vCPUs (AMD EPYC)."]}